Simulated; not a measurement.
{"formula": "La2CdO2S2", "space_group": "P4_2/nmc", "property": "band gap", "method": {"name": "HSE06, without phonons or spin–orbit coupling, but for the values that name the coupling", "program": "dft", "known_error": "In our tests on 150 semiconductors to which it gave 1 to 4 eV, HSE06 missed the measured gap by 0.3 eV on average, and was up to about 1 eV too narrow in ionic ones."}, "values": {"band_gap_eV": 3.48, "gap_type": "direct", "valence_top_at": "Γ", "conduction_bottom_at": "Γ", "least_direct_gap_eV": 3.48, "band_gap_with_spin_orbit_eV": 3.45}, "structure": {"origin_choice": 2, "cell": {"a": 4.002, "c": 18.142}, "sites": [["La", "4d", 0.25, 0.25, 0.0693], ["Cd", "2a", 0.75, 0.25, 0.75], ["O", "4c", 0.75, 0.25, 0.5011], ["S", "4d", 0.25, 0.25, 0.3396]], "relaxed_in": "r²SCAN", "starting_structure": "a calculated one, made by putting other elements into a structure from the Materials Project or the Crystallography Open Database and relaxing it with the learned potential PET-OMat"}, "ground_state": {"method": "r²SCAN", "program": "dft", "energy_above_hull_meV_per_atom": 26, "band_gap_eV": 2.91, "magnetic_order": "none"}, "notes_on_the_results": {"notes": ["The gap with spin–orbit coupling is HSE06's, less the 0.03 eV that the coupling takes from the gap in r²SCAN on this structure."]}, "run_times": {"this_property": ["HSE06 single point with band energies (14 atoms, 36 k-points, bands at 3 k-points): 20 s on 16 vCPUs (Intel Xeon).", "r²SCAN+SOC single point with band energies (14 atoms, 32 k-points, with a search for the band edges over many further k-points): 9 s on 16 vCPUs (Intel Xeon).", "Together these used 7.7 vCPU-minutes.", "Of these, the runs added for a study of the band edges with spin–orbit coupling (methods run: r²SCAN+SOC) used 2.4 vCPU-minutes.", "A calculation may also rest on runs that weren't added for it."]}}